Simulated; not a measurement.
{"formula": "CdZn4Se5", "space_group": "I-4m2", "property": "point defect", "of": {"defect": "Se on Cd's site"}, "method": {"name": "DD-RSH-CAM supercell at one k-point, with the atoms held where r²SCAN left them after a search in PBEsol, and corrected for its size", "program": "VASP 6.6.1, with our DFT code for the band gap and the permittivities, and pydefect 0.10.1 for the correction", "known_error": "This sort of defect wasn't checked systematically, but donors' levels deeper than 0.1 eV were 0.4 eV from measured ones on average, and anion vacancies' 0.2 eV."}, "notes": ["Charges from +4 to −2 were calculated, in a supercell of 90 atoms whose images lie 12.2 Å apart. There, at one mean-value k-point, away from Γ, VASP relaxed 24 defect structures with PBEsol, and then, with r²SCAN, the best at each charge that the defect held. A relaxation stops, often at its first step in the second functional, once it is predicted to gain under 4 meV more in the first or 8 meV in the second, and that gain is counted. One that runs out of steps may have up to 50 meV left. The size correction (after Kumagai and Oba) uses a static permittivity of 9.6 to 9.8 by axis.", "Only the nearest neighbours are listed, so longer bonds may be left out.", "The remaining notes are on the crystal's structure and ground state.", "The gap in r²SCAN is typically 20 to 30% too narrow, by our tests."], "caution": "The crystal's structure or ground state is in some doubt; see the notes after the results.", "structure": {"cell": {"a": 4.057, "c": 28.986}, "sites": [["Cd", "2a", 0, 0, 0], ["Zn", "4e", 0, 0, 0.2019], ["Zn", "4e", 0, 0, 0.3944], ["Se", "2c", 0, 0.5, 0.25], ["Se", "4f", 0, 0.5, 0.0578], ["Se", "4f", 0, 0.5, 0.6537]], "relaxed_in": "r²SCAN", "starting_structure": "a calculated one from the Materials Project"}, "values": {"host_band_gap_eV": 2.7, "stable_charges": [2, 1, 0, -2], "further_charges_may_be_stable": true, "transition_levels": [{"charges": "+2/+1", "above_valence_band_eV": 0.35, "below_conduction_band_eV": 2.35}, {"charges": "+1/0", "above_valence_band_eV": 0.69, "below_conduction_band_eV": 2.02}, {"charges": "0/-2", "above_valence_band_eV": 2.12, "below_conduction_band_eV": 0.58}]}, "ground_state": {"method": "r²SCAN", "program": "our DFT code", "energy_above_hull_meV_per_atom": 9, "magnetic_order": "none"}, "notes_on_the_results": {"notes": ["VASP then ran DD-RSH-CAM on five of the defect's structures and on the perfect cell, with the atoms held. Those are the states that were stable in r²SCAN or might become so, and the hybrid hasn't tested any other charge. The valence-band top is the perfect cell's highest level, moved by r²SCAN's step from its k-point to the true top, and the gap of 2.7 eV is DD-RSH-CAM's by our DFT code. DD-RSH-CAM's share of exact exchange falls from 100% at short range to 16% at long range, which is the inverse of the crystal's electronic permittivity, and is half way between at 0.4 Å.", "As the Fermi level rises through the gap, the defect's charge goes from +2 to +1, then 0, then −2. (+2/+1) lies 0.35 eV above the valence-band top and 2.35 eV below the conduction-band bottom. (+1/0) lies 0.69 eV above the valence-band top and 2.02 eV below the conduction-band bottom. (0/−2) lies 2.12 eV above the valence-band top and 0.58 eV below the conduction-band bottom. It takes more than one electron at once, but there the charge −1 lies 0.02 eV higher, so near that a negative U isn't shown.", "Counting from the valence-band top, the study from r²SCAN's energies, in HSE06's gap of 2.1 eV, has (+2/+1) at 0.07 eV; (+1/0) at 0.49 eV; (0/−1) at 1.70 eV; (−1/−2) at 1.72 eV. That puts (+2/+1) 2.04 eV, (+1/0) 1.62 eV, (0/−1) 0.41 eV and (−1/−2) 0.39 eV below HSE06's conduction-band bottom.", "At a charge of +2, it has 4 Se at 2.58 to 2.61 Å, where Cd had 4 Se at 2.63 Å. At a charge of +1, with one unpaired electron and 78% of the atoms' spin on two Se, it has 3 Se at 2.50 to 2.75 Å, where Cd had 4 Se at 2.63 Å (of which 1 Se is now 3.06 Å away), and lies 0.5 Å off the site. At a charge of 0, it has 3 Se at 2.48 to 2.77 Å, where Cd had 4 Se at 2.63 Å (of which 1 Se is now 3.43 Å away), and lies 0.9 Å off the site. At a charge of −2, it has 2 Se at 2.41 to 2.89 Å and 1 Cd at 2.63 Å, where Cd had 4 Se at 2.63 Å (of which 2 Se are now 3.46 Å away), and lies 1.5 Å off the site, and one Se atom has moved 0.8 Å away from the defect's site.", "The remaining notes are on the crystal's structure and ground state.", "Learned potentials relaxed some other structures of this formula and put them higher, and DFT didn't calculate them, so one may still be lower."]}, "run_times": {"this_property": ["Our DFT code, r²SCAN DFPT permittivity and Born charges with their ground state (10 atoms, 81 k-points, 200-point k-mesh for the density and further k-points of its own for the field's response): 48 s on 16 vCPUs (AMD EPYC).", "Our DFT code, RPA@r²SCAN dielectric matrix at one q-point with its ground state (10 atoms, 9 k-points, 995 empty bands, 150 eV screening cutoff): 52 s on 16 vCPUs (AMD EPYC).", "Our DFT code, DD-RSH-CAM single point (10 atoms, 49 k-points): 58 s on 16 vCPUs (AMD EPYC).", "Our DFT code, DD-RSH-CAM's screened stand-in single point with band energies (10 atoms, 49 k-points, bands at 1 k-point): 95 s on 16 vCPUs (AMD EPYC).", "Our DFT code, r²SCAN single point (10 atoms, 49 k-points): 10 s on 4 vCPUs (AMD EPYC).", "Our DFT code, HSE06 single point with band energies (10 atoms, 49 k-points, bands at 1 k-point): 58 s on 16 vCPUs (AMD EPYC).", "Our DFT code, r²SCAN single point with band energies (10 atoms, 81 k-points, bands at 4 k-points): 14 s on 4 vCPUs (AMD EPYC).", "Our DFT code, r²SCAN DFPT Γ-point phonons, permittivity and Born charges with their ground state (10 atoms, 81 k-points, 200-point k-mesh for the density and further k-points of its own for the field's response): 99 s on 16 vCPUs (AMD EPYC).", "pydefect, finite-size charge corrections, 27 runs: 2 to 3 s each on 4 vCPUs, summing to 62 s.", "Its runs, timed or not, include those on the perfect crystal, and the semilocal search for the defect's structures."]}}